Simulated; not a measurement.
{"formula": "C34H30N2NiO12", "space_group": "P-1", "property": "magnetic ground state among collinear orders", "method": {"name": "r²SCAN+rVV10", "program": "dft", "known_error": "On insulators without a U in our tests, it told rightly whether a magnet has a net moment or is an antiferromagnet in 124 of 135, missed measured ordered moments by 0.4 μB on average, and gave an order to 9 of 22 that really have none. Its competing phases and elements may have used any of our builds. Put on one zero, their energies agreed within 0.13 meV per atom in nine of ten, but about one magnetic run in fifty ended in another state."}, "notes": ["The moments are spins alone, and a site's is that within a sphere whose radius is about 0.4 of its atom's shortest bond.", "A label such as O1 counts that element's sites, in the structure's order.", "Without a U, the gap in r²SCAN+rVV10 of a compound with moments on an open d shell can be several times too narrow."], "caution": "Some of these results are doubtful; see the notes after them.", "structure": {"cell": {"a": 9.23, "b": 9.625, "c": 10.187, "alpha": 70.32, "beta": 63.76, "gamma": 89.06}, "sites": [["N", "2i", 0.1467, 0.1342, 0.0302], ["H", "2i", -0.0181, 0.8866, 0.3352], ["H", "2i", 0.012, 0.3069, 0.0173], ["H", "2i", 0.0507, -0.0086, 0.5913], ["H", "2i", 0.2102, 0.8444, 0.919], ["H", "2i", 0.2117, 0.9301, 0.7568], ["H", "2i", 0.2018, 0.4837, 0.0178], ["H", "2i", 0.1728, 0.8938, 0.3857], ["H", "2i", 0.2611, 0.54, 0.2635], ["H", "2i", 0.2713, 0.4196, 0.6965], ["H", "2i", 0.3012, 0.2651, 0.3387], ["H", "2i", 0.2922, -0.0268, 0.0555], ["H", "2i", 0.412, 0.6287, 0.9513], ["H", "2i", 0.4516, 0.8435, 0.6681], ["H", "2i", 0.4889, 0.6967, 0.3025], ["H", "2i", 0.5049, 0.8648, 0.9404], ["Ni", "1a", 0, 0, 0], ["C", "2i", 0.0222, 0.5982, 0.3531], ["C", "2i", 0.0645, 0.7125, 0.1936], ["C", "2i", 0.1282, 0.4219, 0.5129], ["C", "2i", 0.1224, 0.2739, 0.0232], ["C", "2i", 0.1455, 0.5196, 0.3683], ["C", "2i", 0.2298, 0.3731, 0.0217], ["C", "2i", 0.2701, 0.3507, 0.517], ["C", "2i", 0.2783, 0.0879, 0.0447], ["C", "2i", 0.3063, 0.8419, 0.491], ["C", "2i", 0.3302, 0.3597, 0.6185], ["C", "2i", 0.3507, 0.2771, 0.4136], ["C", "2i", 0.3718, 0.3275, 0.0294], ["C", "2i", 0.3913, 0.1788, 0.0463], ["C", "2i", 0.4539, 0.7767, 0.486], ["C", "2i", 0.4652, 0.2955, 0.6186], ["C", "2i", 0.4878, 0.215, 0.4111], ["C", "2i", 0.5045, 0.5746, 0.9784], ["O", "2i", 0.007, 0.1731, 0.8109], ["O", "2i", 0.0024, 0.9203, 0.4071], ["O", "2i", 0.1711, 0.6926, 0.0745], ["O", "2i", 0.2118, 0.945, 0.847], ["O", "2i", 0.2118, 0.878, 0.6011], ["O", "2i", 0.2825, 0.8579, 0.3692]], "relaxed_in": "r²SCAN+rVV10", "starting_structure": "a measured one from the Crystallography Open Database"}, "values": {"magnetic_order": "ferromagnetic", "kind_of_order_is_decided_in_this_method": false, "net_moment_μB_per_formula_unit": 2.0, "magnetisation_T": 0.031, "site_moments_μB": {"N": 0.04, "Ni": 1.66, "O1": 0.03}, "list_of_orders": [{"order": "spins opposed in all of the Ni–Ni pairs at 9.23 Å, none at 9.62 Å and none at 10.19 Å", "energy_meV_per_magnetic_atom": -0.2}, {"order": "spins opposed in all of the Ni–Ni pairs at 9.23 Å, none at 9.62 Å and all at 10.19 Å", "energy_meV_per_magnetic_atom": -0.2}, {"order": "spins opposed in none of the Ni–Ni pairs at 9.23 Å, all at 9.62 Å and none at 10.19 Å", "energy_meV_per_magnetic_atom": -0.2}, {"order": "spins opposed in none of the Ni–Ni pairs at 9.23 Å, all at 9.62 Å and all at 10.19 Å", "energy_meV_per_magnetic_atom": -0.2}, {"order": "parallel spins", "energy_meV_per_magnetic_atom": 0}]}, "ground_state": {"method": "r²SCAN+rVV10", "program": "dft", "energy_above_hull_meV_per_atom": 165}, "notes_on_the_results": {"notes": ["By their coarse meshes of k-points, the list's energies can be several meV off.", "The magnetic order is undecided, since the lowest states are too close to rank with confidence. One of them has opposed spins and no net moment, and the values are for another. The spins lie 9.2 Å or more apart and hardly couple, so they would be paramagnetic at all but the lowest temperatures.", "No state is clearly lower than this one, of those found from nine collinear starts. The list's distances and energies, per Ni, are from rougher runs with fewer k-points, on the structure relaxed from parallel spins. With the full k-points, and relaxed only where that promised a gain, the best other state lies 0.2 meV per Ni lower. That is so slight that parallel spins are shown by convention. The list leaves out further states, from 0.0 up.", "Removing the spin costs 1.9 eV with no atom moved, so that wasn't relaxed."]}}